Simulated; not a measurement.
{"series": "Responses to fields and strains: AlN with n Gd on cation sites, in a cell of 48 formula units, stress-free", "what_changes": "the number n", "about": "These values are gathered from the members' own records, and the series may have further members that aren't given here. A pair of members is compared in the methods that have both. The methods disagree on it if two put it in opposite orders, each by more than any stated margin, and it's otherwise too close to tell if one is within that margin. Signs are counted likewise. A percentage is null where the mean size is within the margin. Agreement between methods doesn't show that they're right.", "quantities": [{"quantity": "the wurtzite phase's static permittivity along c", "methods_and_checks": ["DFT, for one domain at 0 K, from structures that the learned potential PET-MAD proposed. Each functional has its own relaxations. Against measurements, the static permittivity of stress-free cells in r²SCAN+rVV10 had errors of −35 to +15% (9 values) in AlN and its alloys."], "members": [{"member": "n = 0 (Al48N48)", "r²SCAN+rVV10": 9.15, "r²SCAN": 9.17, "PBEsol": 9.79, "LDA": 9.53, "HSE06": 9.15}, {"member": "n = 2 (Al46Gd2N48)", "r²SCAN+rVV10": 9.67, "r²SCAN": 9.7, "PBEsol": 10.34, "LDA": 10.07, "HSE06": 9.66}, {"member": "n = 4 (Al44Gd4N48)", "r²SCAN+rVV10": 10.3, "r²SCAN": 10.33, "PBEsol": 11.0, "LDA": 10.73, "HSE06": 10.28}, {"member": "n = 8 (Al40Gd8N48)", "r²SCAN+rVV10": 11.41, "r²SCAN": 11.47, "PBEsol": 12.16, "LDA": 11.88, "HSE06": 11.39}, {"member": "n = 12 (Al36Gd12N48)", "r²SCAN+rVV10": 12.56, "r²SCAN": 12.63, "PBEsol": 13.36, "LDA": 13.09, "HSE06": 12.51}, {"member": "n = 16 (Al32Gd16N48)", "r²SCAN+rVV10": 13.77, "r²SCAN": 13.88, "PBEsol": 14.49, "LDA": 14.16, "HSE06": 13.84}, {"member": "n = 20 (Al28Gd20N48)", "r²SCAN+rVV10": 14.21, "r²SCAN": 14.29, "PBEsol": 14.93, "LDA": 14.66, "HSE06": 14.62}], "agreement": {"margin": 0.05, "all methods": {"on_each_member's_sign": {"agree": 7, "disagree": 0}, "on_each_pair's_order": {"agree": 21, "disagree": 0}}, "r²SCAN against r²SCAN+rVV10": {"on_each_member's_sign": {"agree": 7, "disagree": 0}, "on_each_pair's_order": {"agree": 21, "disagree": 0}, "mean_difference": 0.0571, "mean_absolute_difference_as_percent_of_the_mean_size": 0.5, "mean_absolute_difference_in_changes_between_members_as_percent_of_their_mean_size": 1.6}, "PBEsol against r²SCAN+rVV10": {"on_each_member's_sign": {"agree": 7, "disagree": 0}, "on_each_pair's_order": {"agree": 21, "disagree": 0}, "mean_difference": 0.714, "mean_absolute_difference_as_percent_of_the_mean_size": 6.2, "mean_absolute_difference_in_changes_between_members_as_percent_of_their_mean_size": 2.6}, "LDA against r²SCAN+rVV10": {"on_each_member's_sign": {"agree": 7, "disagree": 0}, "on_each_pair's_order": {"agree": 21, "disagree": 0}, "mean_difference": 0.436, "mean_absolute_difference_as_percent_of_the_mean_size": 3.8, "mean_absolute_difference_in_changes_between_members_as_percent_of_their_mean_size": 2.6}, "HSE06 against r²SCAN+rVV10": {"on_each_member's_sign": {"agree": 7, "disagree": 0}, "on_each_pair's_order": {"agree": 21, "disagree": 0}, "mean_difference": 0.0543, "mean_absolute_difference_as_percent_of_the_mean_size": 0.7, "mean_absolute_difference_in_changes_between_members_as_percent_of_their_mean_size": 6.2}}}, {"quantity": "the wurtzite phase's e33, in C/m²", "methods_and_checks": ["DFT, for one domain at 0 K, from structures that the learned potential PET-MAD proposed. Each functional has its own relaxations. Against measurements, the constants e of stress-free cells in r²SCAN+rVV10 had errors of −13 to +24% (14 values) in AlN and its alloys."], "members": [{"member": "n = 0 (Al48N48)", "r²SCAN+rVV10": 1.51, "r²SCAN": 1.46, "PBEsol": 1.59, "LDA": 1.64, "HSE06": 1.53}, {"member": "n = 2 (Al46Gd2N48)", "r²SCAN+rVV10": 1.54, "r²SCAN": 1.5, "PBEsol": 1.62, "LDA": 1.69, "HSE06": 1.57}, {"member": "n = 4 (Al44Gd4N48)", "r²SCAN+rVV10": 1.61, "r²SCAN": 1.56, "PBEsol": 1.71, "LDA": 1.77, "HSE06": 1.64}, {"member": "n = 8 (Al40Gd8N48)", "r²SCAN+rVV10": 1.58, "r²SCAN": 1.53, "PBEsol": 1.7, "LDA": 1.77, "HSE06": 1.61}, {"member": "n = 12 (Al36Gd12N48)", "r²SCAN+rVV10": 1.7, "r²SCAN": 1.64, "PBEsol": 1.83, "LDA": 1.91, "HSE06": 1.71}, {"member": "n = 16 (Al32Gd16N48)", "r²SCAN+rVV10": 1.81, "r²SCAN": 1.75, "PBEsol": 1.93, "LDA": 2.01, "HSE06": 1.82}, {"member": "n = 20 (Al28Gd20N48)", "r²SCAN+rVV10": 1.9, "r²SCAN": 1.84, "PBEsol": 1.98, "LDA": 2.05, "HSE06": 2.01}], "agreement": {"margin": 0.015, "all methods": {"on_each_member's_sign": {"agree": 7, "disagree": 0}, "on_each_pair's_order": {"agree": 20, "disagree": 0, "too_close_to_tell": 1}}, "r²SCAN against r²SCAN+rVV10": {"on_each_member's_sign": {"agree": 7, "disagree": 0}, "on_each_pair's_order": {"agree": 21, "disagree": 0}, "mean_difference": -0.0529, "mean_absolute_difference_as_percent_of_the_mean_size": 3.2, "mean_absolute_difference_in_changes_between_members_as_percent_of_their_mean_size": 4.9}, "PBEsol against r²SCAN+rVV10": {"on_each_member's_sign": {"agree": 7, "disagree": 0}, "on_each_pair's_order": {"agree": 20, "disagree": 0, "too_close_to_tell": 1}, "mean_difference": 0.101, "mean_absolute_difference_as_percent_of_the_mean_size": 6.1, "mean_absolute_difference_in_changes_between_members_as_percent_of_their_mean_size": 14.8}, "LDA against r²SCAN+rVV10": {"on_each_member's_sign": {"agree": 7, "disagree": 0}, "on_each_pair's_order": {"agree": 20, "disagree": 0, "too_close_to_tell": 1}, "mean_difference": 0.17, "mean_absolute_difference_as_percent_of_the_mean_size": 10.2, "mean_absolute_difference_in_changes_between_members_as_percent_of_their_mean_size": 20.8}, "HSE06 against r²SCAN+rVV10": {"on_each_member's_sign": {"agree": 7, "disagree": 0}, "on_each_pair's_order": {"agree": 21, "disagree": 0}, "mean_difference": 0.0343, "mean_absolute_difference_as_percent_of_the_mean_size": 2.1, "mean_absolute_difference_in_changes_between_members_as_percent_of_their_mean_size": 19.1}}}, {"quantity": "the wurtzite phase's d33 with its plane clamped, in pm/V", "methods_and_checks": ["DFT, for one domain at 0 K, from structures that the learned potential PET-MAD proposed. Each functional has its own relaxations. Against measurements, the constants d of stress-free cells in r²SCAN+rVV10 had errors of −22 to +28% (9 values) in AlN and its alloys."], "members": [{"member": "n = 0 (Al48N48)", "r²SCAN+rVV10": 3.92, "r²SCAN": 3.81, "PBEsol": 4.48, "LDA": 4.43, "HSE06": 4.02}, {"member": "n = 2 (Al46Gd2N48)", "r²SCAN+rVV10": 4.3, "r²SCAN": 4.18, "PBEsol": 4.93, "LDA": 4.9, "HSE06": 4.42}, {"member": "n = 4 (Al44Gd4N48)", "r²SCAN+rVV10": 4.82, "r²SCAN": 4.68, "PBEsol": 5.56, "LDA": 5.51, "HSE06": 4.95}, {"member": "n = 8 (Al40Gd8N48)", "r²SCAN+rVV10": 5.24, "r²SCAN": 5.09, "PBEsol": 6.17, "LDA": 6.1, "HSE06": 5.4}, {"member": "n = 12 (Al36Gd12N48)", "r²SCAN+rVV10": 6.25, "r²SCAN": 6.07, "PBEsol": 7.32, "LDA": 7.28, "HSE06": 6.36}, {"member": "n = 16 (Al32Gd16N48)", "r²SCAN+rVV10": 7.61, "r²SCAN": 7.37, "PBEsol": 8.79, "LDA": 8.71, "HSE06": 7.73}, {"member": "n = 20 (Al28Gd20N48)", "r²SCAN+rVV10": 9.05, "r²SCAN": 8.78, "PBEsol": 10.15, "LDA": 10.04, "HSE06": 10.12}], "agreement": {"margin": 0.05, "all methods": {"on_each_member's_sign": {"agree": 7, "disagree": 0}, "on_each_pair's_order": {"agree": 21, "disagree": 0}}, "r²SCAN against r²SCAN+rVV10": {"on_each_member's_sign": {"agree": 7, "disagree": 0}, "on_each_pair's_order": {"agree": 21, "disagree": 0}, "mean_difference": -0.173, "mean_absolute_difference_as_percent_of_the_mean_size": 2.9, "mean_absolute_difference_in_changes_between_members_as_percent_of_their_mean_size": 3.2}, "PBEsol against r²SCAN+rVV10": {"on_each_member's_sign": {"agree": 7, "disagree": 0}, "on_each_pair's_order": {"agree": 21, "disagree": 0}, "mean_difference": 0.887, "mean_absolute_difference_as_percent_of_the_mean_size": 15.1, "mean_absolute_difference_in_changes_between_members_as_percent_of_their_mean_size": 13.4}, "LDA against r²SCAN+rVV10": {"on_each_member's_sign": {"agree": 7, "disagree": 0}, "on_each_pair's_order": {"agree": 21, "disagree": 0}, "mean_difference": 0.826, "mean_absolute_difference_as_percent_of_the_mean_size": 14.0, "mean_absolute_difference_in_changes_between_members_as_percent_of_their_mean_size": 12.5}, "HSE06 against r²SCAN+rVV10": {"on_each_member's_sign": {"agree": 7, "disagree": 0}, "on_each_pair's_order": {"agree": 21, "disagree": 0}, "mean_difference": 0.259, "mean_absolute_difference_as_percent_of_the_mean_size": 4.4, "mean_absolute_difference_in_changes_between_members_as_percent_of_their_mean_size": 12.9}}}, {"quantity": "the wurtzite phase's thickness coupling kt², in %", "methods_and_checks": ["DFT, for one domain at 0 K, from structures that the learned potential PET-MAD proposed. Each functional has its own relaxations. Against measurements, the coupling of stress-free cells in r²SCAN+rVV10 had errors of −4 to +94% (7 values) in AlN and its alloys."], "members": [{"member": "n = 0 (Al48N48)", "r²SCAN+rVV10": 6.8, "r²SCAN": 6.4, "PBEsol": 7.6, "LDA": 7.9, "HSE06": 7.1}, {"member": "n = 2 (Al46Gd2N48)", "r²SCAN+rVV10": 7.2, "r²SCAN": 6.8, "PBEsol": 8.0, "LDA": 8.5, "HSE06": 7.5}, {"member": "n = 4 (Al44Gd4N48)", "r²SCAN+rVV10": 7.9, "r²SCAN": 7.4, "PBEsol": 8.9, "LDA": 9.3, "HSE06": 8.2}, {"member": "n = 8 (Al40Gd8N48)", "r²SCAN+rVV10": 7.6, "r²SCAN": 7.1, "PBEsol": 8.9, "LDA": 9.3, "HSE06": 7.9}, {"member": "n = 12 (Al36Gd12N48)", "r²SCAN+rVV10": 8.7, "r²SCAN": 8.2, "PBEsol": 10.2, "LDA": 10.7, "HSE06": 8.9}, {"member": "n = 16 (Al32Gd16N48)", "r²SCAN+rVV10": 10.2, "r²SCAN": 9.5, "PBEsol": 11.7, "LDA": 12.2, "HSE06": 10.3}, {"member": "n = 20 (Al28Gd20N48)", "r²SCAN+rVV10": 12.0, "r²SCAN": 11.3, "PBEsol": 13.2, "LDA": 13.7, "HSE06": 13.6}], "agreement": {"margin": 0.15, "all methods": {"on_each_member's_sign": {"agree": 7, "disagree": 0}, "on_each_pair's_order": {"agree": 20, "disagree": 0, "too_close_to_tell": 1}}, "r²SCAN against r²SCAN+rVV10": {"on_each_member's_sign": {"agree": 7, "disagree": 0}, "on_each_pair's_order": {"agree": 21, "disagree": 0}, "mean_difference": -0.529, "mean_absolute_difference_as_percent_of_the_mean_size": 6.1, "mean_absolute_difference_in_changes_between_members_as_percent_of_their_mean_size": 6.6}, "PBEsol against r²SCAN+rVV10": {"on_each_member's_sign": {"agree": 7, "disagree": 0}, "on_each_pair's_order": {"agree": 20, "disagree": 0, "too_close_to_tell": 1}, "mean_difference": 1.16, "mean_absolute_difference_as_percent_of_the_mean_size": 13.4, "mean_absolute_difference_in_changes_between_members_as_percent_of_their_mean_size": 16.7}, "LDA against r²SCAN+rVV10": {"on_each_member's_sign": {"agree": 7, "disagree": 0}, "on_each_pair's_order": {"agree": 20, "disagree": 0, "too_close_to_tell": 1}, "mean_difference": 1.6, "mean_absolute_difference_as_percent_of_the_mean_size": 18.5, "mean_absolute_difference_in_changes_between_members_as_percent_of_their_mean_size": 19.4}, "HSE06 against r²SCAN+rVV10": {"on_each_member's_sign": {"agree": 7, "disagree": 0}, "on_each_pair's_order": {"agree": 21, "disagree": 0}, "mean_difference": 0.443, "mean_absolute_difference_as_percent_of_the_mean_size": 5.1, "mean_absolute_difference_in_changes_between_members_as_percent_of_their_mean_size": 20.7}}}, {"quantity": "the wurtzite phase's C33, in GPa", "methods_and_checks": ["DFT, for one domain at 0 K, from structures that the learned potential PET-MAD proposed. Each functional has its own relaxations. Against measurements, the stiffness of stress-free cells in r²SCAN+rVV10 had errors of −16 to +14% (19 values) in AlN and its alloys."], "members": [{"member": "n = 0 (Al48N48)", "r²SCAN+rVV10": 384.0, "r²SCAN": 384.0, "PBEsol": 354.0, "LDA": 371.0, "HSE06": 381.0}, {"member": "n = 2 (Al46Gd2N48)", "r²SCAN+rVV10": 358.0, "r²SCAN": 358.0, "PBEsol": 329.0, "LDA": 345.0, "HSE06": 355.0}, {"member": "n = 4 (Al44Gd4N48)", "r²SCAN+rVV10": 334.0, "r²SCAN": 334.0, "PBEsol": 307.0, "LDA": 321.0, "HSE06": 331.0}, {"member": "n = 8 (Al40Gd8N48)", "r²SCAN+rVV10": 302.0, "r²SCAN": 301.0, "PBEsol": 276.0, "LDA": 290.0, "HSE06": 297.0}, {"member": "n = 12 (Al36Gd12N48)", "r²SCAN+rVV10": 272.0, "r²SCAN": 271.0, "PBEsol": 250.0, "LDA": 262.0, "HSE06": 269.0}, {"member": "n = 16 (Al32Gd16N48)", "r²SCAN+rVV10": 238.0, "r²SCAN": 237.0, "PBEsol": 220.0, "LDA": 230.0, "HSE06": 235.0}, {"member": "n = 20 (Al28Gd20N48)", "r²SCAN+rVV10": 210.0, "r²SCAN": 209.0, "PBEsol": 195.0, "LDA": 204.0, "HSE06": 199.0}], "agreement": {"margin": 1.5, "all methods": {"on_each_member's_sign": {"agree": 7, "disagree": 0}, "on_each_pair's_order": {"agree": 21, "disagree": 0}}, "r²SCAN against r²SCAN+rVV10": {"on_each_member's_sign": {"agree": 7, "disagree": 0}, "on_each_pair's_order": {"agree": 21, "disagree": 0}, "mean_difference": -0.571, "mean_absolute_difference_as_percent_of_the_mean_size": 0.2, "mean_absolute_difference_in_changes_between_members_as_percent_of_their_mean_size": 0.7}, "PBEsol against r²SCAN+rVV10": {"on_each_member's_sign": {"agree": 7, "disagree": 0}, "on_each_pair's_order": {"agree": 21, "disagree": 0}, "mean_difference": -23.9, "mean_absolute_difference_as_percent_of_the_mean_size": 8.0, "mean_absolute_difference_in_changes_between_members_as_percent_of_their_mean_size": 8.7}, "LDA against r²SCAN+rVV10": {"on_each_member's_sign": {"agree": 7, "disagree": 0}, "on_each_pair's_order": {"agree": 21, "disagree": 0}, "mean_difference": -10.7, "mean_absolute_difference_as_percent_of_the_mean_size": 3.6, "mean_absolute_difference_in_changes_between_members_as_percent_of_their_mean_size": 4.1}, "HSE06 against r²SCAN+rVV10": {"on_each_member's_sign": {"agree": 7, "disagree": 0}, "on_each_pair's_order": {"agree": 21, "disagree": 0}, "mean_difference": -4.43, "mean_absolute_difference_as_percent_of_the_mean_size": 1.5, "mean_absolute_difference_in_changes_between_members_as_percent_of_their_mean_size": 3.4}}}]}